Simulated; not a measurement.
{"formula": "RbTl2MnI6", "space_group": "P1", "property": "plasma frequency and Fermi velocity", "method": {"name": "r²SCAN+U+rVV10 (U = 1.7 eV on Mn)", "program": "The DFT code and BoltzTraP2 26.3.1", "known_error": "In our tests on 28 metals, its plasma frequencies missed the measured ones by 13% in the median and were mostly too high, most of all in the magnets Fe and FeSn, at 1.7 and 2.6 times the measured."}, "notes": ["BoltzTraP2 interpolated the bands from 702 irreducible k-points. The sums over the Fermi surface are at 300 K, without spin–orbit coupling. The plasma frequency is Drude's, unscreened. All electrons are taken to have one mean free path λ, which isn't calculated. Correlations that make electrons heavier are left out.", "These figures depend on the U, and this method can leave a real Mott insulator metallic.", "These are the figures of the magnetic order that is given, and can change much with that order.", "The remaining notes are on the crystal's structure and ground state.", "r²SCAN+U+rVV10 can choose the wrong magnetic order, or give one to a crystal that really has none."], "caution": "Some of these results are doubtful; see the notes after them.", "structure": {"cell": {"a": 7.529, "b": 7.694, "c": 8.147, "alpha": 72.73, "beta": 69.88, "gamma": 73.75}, "sites": [["Rb", "1a", 0, 0, 0], ["Tl", "1a", 0.2158, 0.1545, 0.3616], ["Tl", "1a", 0.5482, 0.5578, 0.9933], ["Mn", "1a", 0.1341, 0.5876, 0.6482], ["I", "1a", 0.0239, 0.495, 1.0309], ["I", "1a", 0.38, 0.815, 0.6407], ["I", "1a", 0.4547, 0.3767, 0.4486], ["I", "1a", 0.4965, 0.0034, 1.0286], ["I", "1a", 0.9112, 0.9005, 0.4794], ["I", "1a", 0.8777, 0.3774, 0.6449]], "relaxed_in": "r²SCAN+U+rVV10 (U = 1.7 eV on Mn)", "starting_structure": "a calculated one from the Alexandria database"}, "values": {"plasma_frequency_eV": 0.27, "rms_fermi_velocity_1e5_m_per_s": 1.02, "resistivity_times_mean_free_path_1e-16_ohm_m2": 729, "lowest_plasma_frequency_eV": 0.2, "highest_plasma_frequency_eV": 0.33, "resistivity_times_mean_free_path_along_best_axis_1e-16_ohm_m2": 544, "resistivity_times_mean_free_path_along_worst_axis_1e-16_ohm_m2": null, "spin_polarisation_of_current_percent": -7}, "ground_state": {"method": "r²SCAN+U+rVV10", "program": "dft", "energy_above_hull_meV_per_atom": 101, "magnetic_order": "ferromagnetic"}, "notes_on_the_results": {"notes": ["The plasma frequency is 0.33 eV at 24° from [1−1−1], 0.28 at 20° from [11−1] and 0.20 at 11° from [1−11], with a root mean square of 0.27.", "The resistivity times λ is 544 × 10⁻¹⁶ Ω m² at 23° from [1−1−1], 692 at 20° from [11−1] and 1200 at 12° from [1−11], with a harmonic mean of 729. A product of over 999 isn't given as a value, since it is only rough, and the k-mesh's noise can make it far too low.", "The mean plasma frequency is 0.19 eV for the majority spin and 0.20 eV for the minority spin, which add in squares. In these sums the two spins have 0.06 and 0.05 states per eV and atom, with root-mean-square velocities of 0.97 and 1.08 × 10⁵ m/s. With one relaxation time, the current's spin polarisation is 7%, in favour of the minority spin.", "A plasma frequency under 0.2 eV may be mostly the k-mesh's noise.", "In this method it has few carriers, whose number rests on a slight overlap of the bands, so these figures are only rough.", "The remaining notes are on the crystal's structure and ground state.", "The crystal's relaxation moved far from the starting structure.", "The crystal comes out as a metal with its U, which suits insulators: a U favours moments, and an order of charges or orbitals that would open a gap can be missed.", "Spin–orbit coupling takes the ground state's density of states at the Fermi level from 0.17 to 0.24 per eV per atom."]}, "run_times": {"this_property": ["r²SCAN+U+rVV10 single point with band energies, 5 runs (10 atoms, 256 k-points, spin-polarised): from 2.2 min to 4.4 min (both of those: bands at 320 k-points) on 16 vCPUs (Intel Xeon), summing to 16 min.", "BoltzTraP2, band interpolation and Boltzmann transport, 3 runs (10 atoms, 3 bands): from 2 s (106 irreducible k-points) to 3 s (702 irreducible k-points) on 4 vCPUs (Intel Xeon), summing to 7 s.", "Together these used 4.2 vCPU-hours."]}}